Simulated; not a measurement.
{"conductor": "Ru (hcp)", "boundary": "Σ7 (21-30)[0001] symmetric tilt boundary", "disorientation_deg": 21.8, "guest": "W", "series": ["The resistance that guests add to the Σ7 (21-30)[0001] symmetric tilt boundary of Ru (hcp)", "The resistance that W adds to conductors' grain boundaries"], "method": "Landauer transmission at zero bias between two semi-infinite perfect crystals, from plane-wave PAW DFT in our DFT code, in r²SCAN, PBEsol and LAK (the meta-GGA of Lebeda, Aschebrock and Kümmel), all on one structure. The junction's potential comes from a slab of 109 atoms, with about 15 Å or more of each crystal, k-points that span 38 Å or more, a Gaussian smearing of 0.1 eV and no search for lower electronic states. Each crystal's potential comes from a bulk run of its own. The plane waves fade out smoothly around 450 eV in r²SCAN, 360 eV in PBEsol and 570 eV in LAK. The conductance per area, G, is averaged over the electrons' energies at 300 K, with the atoms at rest, and is summed over 862 inequivalent k-points in r²SCAN, which the program refined. With G₁ and G₂ the perfect crystals' ballistic conductances, the specific resistance is 1/G − (1/G₁ + 1/G₂)/2, a formula that takes the arriving electrons' directions to be randomised. 1 fΩ m² is 10⁻¹⁵ Ω m². Those sizes and methods are of the cell with 3.28 guests per nm². The clean boundary has the same cutoffs, in its own repeat.", "structure_found_by": "The clean boundary is flat, ordered and at 0 K. 1,330 trials on interatomic potentials, ranked by the learned potential PET-MAD, proposed its forms. r²SCAN relaxed the best in a periodic bicrystal, whose boundaries are about 12 Å apart, and this is the lowest that ended soundly, or the simplest that ties with it. It was then set between two perfect crystals at r²SCAN's lattice, which were held at the offset of that bicrystal's grains, and r²SCAN relaxed the 18 Å between them again, in a slab with about 7 Å or more of each. At 1.64 guests per nm², a learned potential proposed the guest's sites, r²SCAN relaxed 7 of them, and the lowest sound one was taken. Each denser cell starts from that site in a smaller repeat, with no new search, so it needn't be the lowest form at its coverage, and whether it would form wasn't calculated. Every cell was relaxed as a bicrystal with guests at one of its two boundaries, whose grains could part and slide, and then between perfect crystals as the clean one was. The guests are an ordered array, and not a random one. The dilute guest had no moment over 0.1 μB, so no cell has spin.", "tests": "On 15 ordered grain boundaries in 11 conductors, 25 Å of each crystal in the slab changed the resistance by at most 0.5%. Relaxing a region about 10 Å thicker around each of those boundaries changed its resistance by at most 2%. As a second code, SIESTA with TBtrans repeated 200 of our smaller ordered boundaries in PBEsol, on the same structures and by the same formula. Of those, 95 had a guest, and 183 were drawn at random. It gave no result on 2 more. Our DFT code's whole resistance differed from SIESTA's by a median 1.3%, and by at most 20%. In seven null tests, in which the guest was the host's own atom in a shaken supercell, the resistance came within 1.5% of the clean boundary's, and our margin for a real change is twice that. Without the refined run, what the guests add in the main method moved by a median 0.2% of the clean boundary's resistance, and by at most 3%, in 51 cells of 19 cases. A null test at copper's coherent twin was then 3.6% off, so without that run the margin is 7% at a boundary that reflects under a tenth.", "lab_check": "We found no usable measurement of what a known amount of an impurity adds to a boundary's resistance. On elemental metals' clean boundaries this method missed its lab check, as in earlier studies, since real polycrystals resisted up to several times as much.", "the_dilute_site": {"about": "In r²SCAN, PBEsol and RPBE, on r²SCAN's structures, scaled to each method's lattice, at a fixed length and at 0 K. A negative energy favours the boundary over the guest's lowest site in the bulk. In 20 tests, twice the area moved such an energy by about 0.04 eV on average (3 to 6% of the mean size), and by 0.2 eV at most. The lab check above isn't of these energies.", "sort": "in place of Ru", "distance_from_the_boundary's_plane_A": 0.8, "segregation_energy_eV": {"r²SCAN": -0.34, "PBEsol": -0.36, "RPBE": -0.3}}, "by_coverage": [{"guests_per_nm2": 1.64, "guests'_spacing_along_their_rows_and_between_those_A": [8.3, 7.3], "doubts": ["Some of these results are doubtful; see the notes after them."], "results": {"r²SCAN": {"specific_resistance_fOhm_m2": 0.64, "conductance_per_fOhm_m2": 0.7566, "perfect_crystal's_ballistic_conductance_per_fOhm_m2": 1.47, "percent_of_channels_reflected": 48.4, "program's_estimate_of_the_k_sum's_error_in_the_conductance_percent": 0.7}, "PBEsol": {"specific_resistance_fOhm_m2": 0.64, "conductance_per_fOhm_m2": 0.7543, "perfect_crystal's_ballistic_conductance_per_fOhm_m2": 1.46, "percent_of_channels_reflected": 48.3, "program's_estimate_of_the_k_sum's_error_in_the_conductance_percent": 0.7}, "LAK": {"specific_resistance_fOhm_m2": 0.648, "conductance_per_fOhm_m2": 0.7528, "perfect_crystal's_ballistic_conductance_per_fOhm_m2": 1.47, "percent_of_channels_reflected": 48.8, "program's_estimate_of_the_k_sum's_error_in_the_conductance_percent": 0.7}}, "clean_boundary's_specific_resistance_fOhm_m2": {"r²SCAN": 0.576, "PBEsol": 0.579, "LAK": 0.579}, "added_resistance_fOhm_m2": {"r²SCAN": 0.064, "PBEsol": 0.061, "LAK": 0.069}, "added_as_percent_of_the_clean": {"r²SCAN": 11, "PBEsol": 11, "LAK": 12}, "agreement": "All 3 methods with a value have it raise the resistance, by 11% to 12%.", "in_r²SCAN": {"guest's_neighbours_within_1.25_times_its_shortest_bonds_A": {"Ru": [2.6, 2.6, 2.67, 2.67, 2.7, 2.71, 2.73, 2.73, 2.84, 2.86, 2.9, 2.93]}, "widening_over_the_clean_boundary_A": 0.02, "grains'_slide_from_the_start_A": 0.0, "largest_change_in_a_distance_under_3.5_A_from_the_start_A": 0.01, "guest's_Bader_charge_e": 0.86}, "notes_on_the_results": {"doubts": ["In r²SCAN and PBEsol and LAK this cell or the clean one lacks the second, refined self-consistent run, so their difference is less sure."]}}, {"guests_per_nm2": 3.28, "guests'_spacing_along_their_rows_and_between_those_A": [4.3, 7.2], "doubts": ["Some of these results are doubtful; see the notes after them."], "results": {"r²SCAN": {"specific_resistance_fOhm_m2": 0.697, "conductance_per_fOhm_m2": 0.7248, "perfect_crystal's_ballistic_conductance_per_fOhm_m2": 1.47, "percent_of_channels_reflected": 50.5, "program's_estimate_of_the_k_sum's_error_in_the_conductance_percent": 0.8}, "PBEsol": {"specific_resistance_fOhm_m2": 0.695, "conductance_per_fOhm_m2": 0.7239, "perfect_crystal's_ballistic_conductance_per_fOhm_m2": 1.46, "percent_of_channels_reflected": 50.3, "program's_estimate_of_the_k_sum's_error_in_the_conductance_percent": 0.8}, "LAK": {"specific_resistance_fOhm_m2": 0.711, "conductance_per_fOhm_m2": 0.7178, "perfect_crystal's_ballistic_conductance_per_fOhm_m2": 1.47, "percent_of_channels_reflected": 51.0, "program's_estimate_of_the_k_sum's_error_in_the_conductance_percent": 0.8}}, "clean_boundary's_specific_resistance_fOhm_m2": {"r²SCAN": 0.576, "PBEsol": 0.579, "LAK": 0.579}, "added_resistance_fOhm_m2": {"r²SCAN": 0.121, "PBEsol": 0.116, "LAK": 0.132}, "added_as_percent_of_the_clean": {"r²SCAN": 21, "PBEsol": 20, "LAK": 23}, "agreement": "All 3 methods with a value have it raise the resistance, by 20% to 23%.", "in_r²SCAN": {"guest's_neighbours_within_1.25_times_its_shortest_bonds_A": {"Ru": [2.61, 2.61, 2.67, 2.67, 2.69, 2.73, 2.73, 2.73, 2.84, 2.88, 2.91, 2.92]}, "widening_over_the_clean_boundary_A": 0.04, "grains'_slide_from_the_start_A": 0.01, "largest_change_in_a_distance_under_3.5_A_from_the_start_A": 0.05, "guest's_Bader_charge_e": 0.85}, "notes_on_the_results": {"doubts": ["In r²SCAN and PBEsol and LAK this cell or the clean one lacks the second, refined self-consistent run, so their difference is less sure."]}}], "the_boundary": {"about": "In r²SCAN, for the clean boundary in the periodic bicrystal. A bond joins atoms within 3.24 Å. An atom is disturbed if its neighbours lie, as a root mean square, over a tenth of the shortest bond from their places in either grain.", "lattice_constants_A": [2.704, 2.704, 4.262], "energy_J_m2": 1.841, "excess_volume_A3_per_A2": 0.29, "repeat's_area_A2": 30.5, "the_boundary's_plane_is": "no mirror or glide plane", "disturbed_atoms_per_nm2": 32.8, "net_bonds_missing_per_nm2": 9.8, "shortest_distances_A": {"bicrystal": {"Ru–Ru": 2.38}, "bulk": {"Ru–Ru": 2.64}}}, "structure_at_3.28_guests_per_nm2": {"guest's_place_among_the_atoms_between_counted_from_0": 18, "repeat_in_the_plane_A": [[4.2623, 0.0, 0.0], [0.0, 7.1544, 0.0]], "lower_crystal": {"fills_the_heights_below_A": 3.176, "vectors_A": [[4.2623, 0.0, 0.0], [0.0, 7.1544, 0.0], [0.0, -2.5551, 0.8851]], "atoms_A": [["Ru", 1.065, 1.728, 5.684], ["Ru", 3.196, 3.261, 5.979]]}, "atoms_between_A": [["Ru", 3.196, 3.767, 3.326], ["Ru", 1.065, 6.834, 3.906], ["Ru", 3.196, 1.213, 4.205], ["Ru", 1.065, 4.279, 4.799], ["Ru", 3.197, 5.821, 5.079], ["Ru", 1.065, 1.72, 5.698], ["Ru", 3.197, 3.253, 5.984], ["Ru", 1.065, 6.334, 6.544], ["Ru", 3.197, 0.708, 6.903], ["Ru", 1.065, 3.765, 7.451], ["Ru", 3.197, 5.301, 7.689], ["Ru", 1.065, 1.235, 8.385], ["Ru", 3.197, 2.75, 8.674], ["Ru", 1.066, 5.829, 9.12], ["Ru", 3.197, 0.2, 9.536], ["Ru", 1.066, 3.256, 10.158], ["Ru", 3.197, 4.815, 10.291], ["Ru", 1.066, 0.667, 11.169], ["W", 3.197, 2.152, 11.451], ["Ru", 1.066, 5.462, 11.655], ["Ru", 3.197, 4.465, 12.832], ["Ru", 1.066, 2.863, 12.889], ["Ru", 3.197, 7.048, 13.235], ["Ru", 1.066, 5.471, 14.043], ["Ru", 3.197, 2.339, 14.362], ["Ru", 1.066, 0.861, 14.625], ["Ru", 3.197, 4.907, 15.412], ["Ru", 1.066, 3.368, 15.582], ["Ru", 3.197, 0.304, 16.12], ["Ru", 1.066, 5.943, 16.559], ["Ru", 3.197, 2.862, 17.057], ["Ru", 1.066, 1.32, 17.336], ["Ru", 3.197, 5.425, 18.0], ["Ru", 1.066, 3.887, 18.265], ["Ru", 3.197, 0.817, 18.828], ["Ru", 1.066, 6.445, 19.163], ["Ru", 3.197, 3.364, 19.722], ["Ru", 1.066, 1.834, 20.017], ["Ru", 3.197, 5.928, 20.63], ["Ru", 1.066, 4.388, 20.907], ["Ru", 3.197, 1.327, 21.502]], "upper_crystal": {"fills_the_heights_above_A": 21.65, "vectors_A": [[-4.2623, 0.0, 0.0], [0.0, -7.1544, 0.0], [0.0, 2.5551, 0.8851]], "atoms_A": [["Ru", 3.197, 5.418, 17.962], ["Ru", 1.066, 3.885, 18.257]]}}, "run_times": ["r²SCAN relaxation between two leads, in our DFT code (73 atoms): 12 s on one H200.", "r²SCAN relaxation of a bicrystal and its third vector, in our DFT code (108 atoms): 102 s on 32 vCPUs (AMD EPYC).", "r²SCAN relaxation of a bicrystal and its third vector, in our DFT code (108 atoms): 14 s on one H200.", "r²SCAN relaxation between two leads, in our DFT code (146 atoms): 19 s on one H100.", "r²SCAN transmission in our DFT code, 2 runs (109 to 218 atoms): 135 to 317 s each on one H100.", "PBEsol transmission in our DFT code, 2 runs (109 to 218 atoms): 130 to 271 s each on one H100.", "LAK transmission in our DFT code, 2 runs (109 to 218 atoms): 148 to 335 s each on one H100.", "r²SCAN transmission in our DFT code (109 atoms): 1,164 s on 32 vCPUs (Intel Xeon).", "PBEsol transmission in our DFT code (109 atoms): 3,491 s on 32 vCPUs (Intel Xeon).", "LAK transmission in our DFT code (109 atoms): 3,828 s on 32 vCPUs (Intel Xeon).", "r²SCAN relaxation of a bicrystal and its third vector, in our DFT code, 2 runs (54 atoms): 72 to 77 s each on 16 vCPUs (AMD EPYC).", "r²SCAN relaxation between two leads, in our DFT code (73 atoms): 747 s on 32 vCPUs (Intel Xeon)."]}